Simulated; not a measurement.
{"formula": "Na2Cu2TeSe", "space_group": "P-6m2", "property": "Bader charges", "method": {"name": "r²SCAN, with Bader's analysis of the density", "program": "our DFT code", "known_error": "In our tests on over 100 crystals, our DFT code's and VASP's mean charges of an element differed by 0.01 e in the median, and by about 0.3 e at most, in perchlorates, where our DFT code's match a calculation with all the electrons."}, "notes": ["Sites are numbered by element in the order of the structure's list, and are given only where an element's atoms differ by 0.05 e or more.", "A Bader charge is not an oxidation state: in a salt it's usually smaller, and in an alloy it also counts how the atoms share the space.", "Our own script averages the atoms' charges, and gives any maximum of the density on a bond between two like atoms of a non-metal or metalloid to those atoms.", "The values leave out spin–orbit coupling.", "The remaining notes are on the crystal's structure and ground state.", "r²SCAN puts Cu's and Ag's filled d levels too high, so such a compound's gap is typically 0.6 to 1.1 eV too narrow, and can close."], "values": {"mean_charges_e": {"Na": 0.86, "Cu": 0.11, "Te": -0.85, "Se": -1.08}, "charges_of_unlike_sites_e": {"Cu1": 0.2, "Cu2": 0.02}, "mean_basin_volumes_Å3": {"Na": 9.7, "Cu": 19.1, "Te": 39.4, "Se": 34.6}}, "structure": {"cell": {"a": 4.261, "c": 8.367}, "sites": [["Na", "2g", 0, 0, 0.2383], ["Cu", "1c", "1/3", "2/3", 0], ["Cu", "1f", "2/3", "1/3", 0.5], ["Te", "1d", "1/3", "2/3", 0.5], ["Se", "1e", "2/3", "1/3", 0]], "relaxed_in": "r²SCAN", "starting_structure": "a calculated one from the Open Quantum Materials Database"}, "ground_state": {"method": "r²SCAN", "program": "our DFT code", "energy_above_hull_meV_per_atom": 47, "magnetic_order": "none"}, "run_times": {"this_property": ["Our DFT code, r²SCAN single point with Bader charges (6 atoms, 864 k-points): 35 s on 4 vCPUs (Intel Xeon)."]}}